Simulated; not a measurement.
{"formula": "C2H3CuN4", "space_group": "P2_1/c", "property": "band gap under pressure", "method": {"name": "r²SCAN+rVV10, from cells of slightly less and more volume with the shape and atoms relaxed, at 0 K", "program": "dft", "known_error": "In our tests of r²SCAN on nine mostly stiff crystals without moments, the gap's dE/d ln V was on average 1.0 eV from the measured one and its dE/dP 7 meV per GPa, though a soft crystal's error per GPa can be many times that."}, "notes": ["Its molecules, chains or layers are only weakly bound to one another, so the modulus, and any slope per GPa, is rough.", "The remaining notes are on the crystal's structure and ground state.", "The gap in r²SCAN+rVV10 is typically 20 to 30% too narrow, by our tests."], "structure": {"cell": {"a": 3.427, "b": 10.279, "c": 10.35, "beta": 97.38}, "sites": [["Cu", "4e", 0.1331, 0.1153, 0.3918], ["C", "4e", 0.0484, 0.1209, 0.7762], ["C", "4e", 0.2535, 0.2462, 0.1451], ["N", "4e", 0.0335, 0.0582, 0.6642], ["N", "4e", 0.1651, 0.1457, 0.5772], ["N", "4e", 0.1814, 0.2445, 0.7701], ["N", "4e", 0.3865, 0.134, 0.0929], ["H", "4e", 0.0371, 0.5771, 0.6368], ["H", "4e", 0.472, 0.6529, 0.4853], ["H", "4e", 0.4399, 0.5819, 0.3387]], "relaxed_in": "r²SCAN+rVV10", "starting_structure": "a measured one from the Crystallography Open Database"}, "values": {"gap_slope_with_pressure_meV_per_GPa": -86.4, "gap_slope_with_log_volume_eV": 2.26, "least_direct_gap_slope_with_log_volume_eV": 1.64, "hydrostatic_bulk_modulus_GPa": 26.1}, "ground_state": {"method": "r²SCAN+rVV10", "program": "dft", "energy_above_hull_meV_per_atom": 147, "band_gap_eV": 2.39, "magnetic_order": "none"}, "notes_on_the_results": {"notes": ["With 2% less and more volume (steps of 0.02 in ln V), and the shape and atoms relaxed, the pressure changes by +0.57 and −0.47 GPa, which is a bulk modulus of 26.1 GPa. Each 1% of volume changes a by 0.90%, b by 0.01% and c by 0.13%, and the angles too.", "The r²SCAN+rVV10 gap changes by −47 meV when squeezed and by +44 meV when stretched, so dE/d ln V is 2.26 eV and dE/dP is −86.4 meV per GPa.", "The least direct gap changes by −35 meV when squeezed and by +31 meV when stretched, so its dE/d ln V is 1.64 eV and its dE/dP is −62.8 meV per GPa.", "The remaining notes are on the crystal's structure and ground state.", "Its volume ends 7% smaller than in the measured structure from which it began. The calculation leaves out thermal and zero-point expansion."]}, "run_times": {"this_property": ["r²SCAN+rVV10 relaxation in a fixed cell, 9 runs (40 atoms, 108 k-points): from 19 s (1 step) to 57 s (7 steps) on 16 vCPUs (AMD EPYC), summing to 5.4 min.", "r²SCAN+rVV10 single point with band energies, 3 runs (40 atoms, 28 k-points, bands at 37 k-points): 11 to 12 s each on 16 vCPUs (AMD EPYC), summing to 35 s.", "Together these used 96 vCPU-minutes."]}}